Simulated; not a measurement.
{"material": "amorphous SiO₂/largely crystalline HfO₂ with an oxide layer of Cs", "family": "dipole layers between amorphous silica and largely crystalline hafnia", "design": {"dopant": "Cs", "codopant": null, "share": 50}, "added_cations_1e14_per_cm2": {"Cs": 7.26}, "method": "Learned potentials made this structure. NEP89 quenched the two films, and PET-MAD relaxed them, and then, with every mass set to 25 u, melted the middle of the stack at 5000 K, held it at 3200 K for 4.5 ps, cooled it to 1400 K in 9 ps and then to 100 K, and relaxed it. r²SCAN at 500 eV (PAW, Γ point, dipole correction) then relaxed it for up to 12 steps, towards 0.12 eV/Å. Atoms tagged 0 stayed where the potentials put them, and those tagged 2 moved as one body. The undoped stacks' and crystalline oxides' values were calculated beforehand in the DFT code, with the same PAW files. A threshold shift is the vacuum step of a blank, which is the same stack with a layer of HfO₂, less this stack's.", "check_against_measurements": "This method missed its check: for six elements, differences between mean shifts were 0.32 V off, where 0.25 was allowed and predicting no change gives 0.44. That supports a large change's direction, and not its size. The other quantities are unchecked. No measured shift was compared for Cs.", "limits": "There is no silicon channel, gate metal or fixed charge, and the layer was put at the interface by hand. The potentials have no explicit long-range electrostatics. PET-MAD's energies favour large dipoles more than r²SCAN's do, so it probably exaggerates differences between layers. The slab's free faces can set its gap. The melt's height is fixed by an assumed volume for each oxide, which the added thickness mostly repeats.", "note": "This is one small glass. Its step scatters from glass to glass by 0.6 to 1.2 V, depending on the layer, so only the mean of many is a prediction. A state's shares are as the DFT code divides it among the atoms, and another division would give other shares.", "zero_of_the_shifts": "The blank only adds HfO₂ to HfO₂, which should shift nothing, yet its vacuum step lies 0.26 ± 0.05 V from that of the stack with no layer, for an unknown cause. So the zero of these shifts is unsure by about that much, and those from the blank were mostly more negative than the measured ones.", "threshold_shift_of_all_cells_V": {"mean": -2.41, "standard_error": 0.131, "cells": 118, "mean_from_the_stack_with_no_layer": -2.133}, "r2SCAN": {"vacuum_step_hafnia_less_silica_eV": 0.88, "slab_gap_eV": 2.712, "highest_filled_state_shares": {"Si": 0.0, "O": 0.93, "Hf": 0.06, "Cs": 0.02}, "lowest_empty_state_shares": {"Si": 0.09, "O": 0.47, "Hf": 0.03, "Cs": 0.42}, "threshold_shift_V": -3.281, "largest_force_left_eV_per_angstrom": 0.361, "dopants": {"Cs": {"effective_coordination_number": 4.48, "oxygen_bond_angstrom": 3.006, "share_of_its_oxygens_on_Si": 0.56, "share_of_its_oxygens_on_Hf": 0.44}}, "Si_O_Si_bridges": 46, "oxygens_on_one_Si": 4, "O_O_bonds": 0}, "structure_from_the_learned_potentials": {"cell_angstrom": [10.5, 10.5, 30.0], "elements": "Si O O O O O Si Si Si O O Si O O O O Si O Si O O Si Si O O O Si O O Si O O Si Si O Si O Si O O Si Si Si O O O O O Si O O O O O O O O O Si O O O Si O Si O Si O O O Si O Hf Hf Hf O O O O O O O O O O O O Hf Hf Hf O O Hf Hf Hf O Hf Hf O Hf Hf O O O O O Hf O O O Hf Hf O Hf O O O Hf O Hf O O O O O O O O Hf O O O O O O Hf Hf Hf O Hf O O O O Cs Cs O O O Cs Cs Cs Cs O Cs Cs", "tags": "111000101110100101011000000101000111100011001001010100101011011010010101222211222112211111121122212121211122111121112212211112222212212122211122111111111111", "positions_angstrom": [[9.783, 6.018, 10.95], [9.097, 5.238, 9.678], [4.1, 10.251, 9.526], [1.648, 9.165, 5.423], [3.771, 7.743, 5.046], [7.476, 1.032, 5.686], [2.571, 2.352, 12.146], [8.667, 5.42, 8.1], [5.078, 5.307, 11.563], [1.358, 1.219, 11.969], [5.752, 3.914, 10.844], [5.131, 8.196, 5.832], [10.05, 9.733, 12.242], [7.151, 5.95, 7.98], [3.136, 3.356, 6.989], [5.98, 6.645, 11.038], [9.757, 3.975, 6.077], [9.257, 5.367, 12.332], [4.71, 3.02, 6.961], [3.693, 2.238, 10.882], [1.902, 4.318, 9.144], [0.182, 9.459, 6.04], [2.316, 7.725, 5.742], [6.136, 0.165, 7.709], [9.752, 8.157, 5.702], [8.655, 4.036, 7.266], [6.038, 0.501, 6.149], [2.048, 9.377, 11.117], [9.465, 2.635, 5.272], [2.077, 4.856, 10.648], [4.958, 1.707, 6.023], [1.26, 6.576, 5.323], [10.224, 6.617, 5.887], [3.534, 9.096, 10.521], [3.209, 2.236, 13.561], [5.091, 2.604, 10.121], [9.366, 7.634, 13.642], [5.891, 5.716, 6.991], [1.317, 1.88, 8.29], [0.708, 3.971, 6.794], [5.718, 10.436, 9.245], [9.224, 5.93, 13.991], [0.189, 0.71, 8.449], [9.818, 6.382, 7.459], [7.389, 8.734, 12.215], [0.458, 9.828, 7.615], [9.933, 0.17, 5.324], [6.072, 1.248, 10.228], [9.016, 1.282, 6.04], [1.745, 3.724, 11.759], [6.062, 6.858, 5.817], [10.476, 0.313, 9.984], [9.345, 1.273, 7.661], [4.539, 5.926, 7.882], [3.504, 7.722, 9.683], [2.402, 7.455, 7.352], [9.359, 7.587, 10.932], [9.585, 5.311, 5.149], [0.764, 10.374, 11.344], [3.578, 5.398, 10.836], [4.741, 8.423, 7.403], [4.679, 8.874, 11.713], [9.027, 8.428, 12.287], [5.104, 2.772, 8.505], [6.164, 8.242, 11.212], [5.697, 9.625, 5.326], [1.774, 3.389, 7.859], [0.921, 5.986, 10.861], [5.662, 4.224, 6.391], [0.042, 5.45, 14.724], [3.788, 7.325, 8.159], [6.442, 9.096, 9.835], [4.471, 4.508, 24.515], [7.972, 9.76, 24.533], [6.221, 1.844, 23.418], [7.971, 0.728, 23.14], [2.804, 7.355, 21.192], [4.452, 2.073, 19.308], [6.223, 8.466, 24.902], [4.472, 3.255, 22.93], [7.975, 8.51, 22.947], [7.993, 7.304, 19.295], [2.78, 6.06, 17.31], [6.219, 5.655, 24.947], [6.218, 0.409, 24.954], [7.926, 4.822, 19.248], [6.225, 2.088, 21.289], [2.958, 6.14, 19.191], [4.482, 8.696, 20.838], [6.281, 6.016, 19.779], [6.254, 7.344, 21.314], [4.471, 0.728, 23.133], [9.688, 5.956, 19.751], [0.852, 3.382, 20.675], [4.471, 9.762, 24.53], [0.971, 0.729, 23.133], [0.971, 4.509, 24.52], [7.982, 3.403, 20.816], [4.474, 8.507, 22.946], [6.172, 0.772, 19.759], [7.97, 4.508, 24.518], [0.936, 7.082, 19.36], [2.721, 0.412, 24.951], [7.88, 2.048, 19.252], [6.222, 9.859, 21.196], [2.612, 4.537, 20.51], [2.723, 7.098, 23.427], [9.718, 3.216, 24.893], [1.015, 1.858, 19.298], [4.494, 10.1, 19.285], [4.408, 3.506, 20.732], [1.062, 8.616, 20.744], [9.724, 8.468, 24.903], [8.008, 8.736, 20.779], [0.318, 4.462, 18.994], [2.777, 9.887, 21.258], [7.972, 5.983, 23.135], [9.72, 1.846, 23.422], [4.723, 4.845, 19.129], [9.723, 7.099, 23.428], [2.723, 5.656, 24.948], [4.665, 7.357, 19.279], [7.71, 10.041, 19.186], [9.71, 7.359, 21.31], [2.712, 2.128, 21.293], [2.722, 3.216, 24.885], [0.967, 3.256, 22.936], [9.722, 0.411, 24.954], [2.721, 1.845, 23.416], [7.971, 3.256, 22.933], [1.445, 9.798, 19.123], [9.721, 5.656, 24.948], [0.973, 5.981, 23.134], [9.672, 0.416, 17.345], [0.972, 8.506, 22.946], [9.617, 0.755, 19.199], [0.971, 9.763, 24.529], [6.222, 7.098, 23.426], [6.22, 3.214, 24.887], [2.754, 0.716, 19.774], [6.21, 4.586, 21.172], [9.667, 4.64, 21.239], [4.473, 5.981, 23.129], [2.721, 8.468, 24.9], [5.321, 5.196, 15.891], [5.545, 0.906, 13.503], [7.849, 5.653, 14.711], [4.914, 5.258, 13.105], [9.666, 2.101, 21.208], [8.721, 3.455, 16.677], [7.766, 8.788, 16.655], [1.034, 8.435, 16.723], [2.36, 6.598, 13.7], [9.789, 9.777, 20.652], [8.783, 2.637, 11.279], [1.866, 3.421, 16.547]]}, "structure_after_r2SCAN": {"cell_angstrom": [10.5, 10.5, 30.0], "elements": "Si O O O O O Si Si Si O O Si O O O O Si O Si O O Si Si O O O Si O O Si O O Si Si O Si O Si O O Si Si Si O O O O O Si O O O O O O O O O Si O O O Si O Si O Si O O O Si O Hf Hf Hf O O O O O O O O O O O O Hf Hf Hf O O Hf Hf Hf O Hf Hf O Hf Hf O O O O O Hf O O O Hf Hf O Hf O O O Hf O Hf O O O O O O O O Hf O O O O O O Hf Hf Hf O Hf O O O O Cs Cs O O O Cs Cs Cs Cs O Cs Cs", "tags": "111000101110100101011000000101000111100011001001010100101011011010010101222211222112211111121122212121211122111121112212211112222212212122211122111111111111", "positions_angstrom": [[9.848, 5.984, 10.899], [9.137, 5.204, 9.643], [4.171, 10.248, 9.553], [1.648, 9.165, 5.423], [3.771, 7.743, 5.046], [7.476, 1.032, 5.686], [2.738, 2.284, 12.137], [8.667, 5.42, 8.1], [5.187, 5.348, 11.427], [1.437, 1.242, 11.958], [5.847, 3.927, 10.769], [5.131, 8.196, 5.832], [10.116, 9.738, 12.21], [7.151, 5.95, 7.98], [3.136, 3.356, 6.989], [6.079, 6.667, 10.869], [9.757, 3.975, 6.077], [9.246, 5.334, 12.24], [4.71, 3.02, 6.961], [3.762, 2.232, 10.819], [1.908, 4.266, 9.172], [0.182, 9.459, 6.04], [2.316, 7.725, 5.742], [6.136, 0.165, 7.709], [9.752, 8.157, 5.702], [8.655, 4.036, 7.266], [6.038, 0.501, 6.149], [2.127, 9.403, 11.141], [9.465, 2.635, 5.272], [2.172, 4.811, 10.673], [4.958, 1.707, 6.023], [1.26, 6.576, 5.323], [10.224, 6.617, 5.887], [3.606, 9.094, 10.546], [3.416, 2.027, 13.517], [5.169, 2.597, 10.113], [9.514, 7.585, 13.527], [5.891, 5.716, 6.991], [1.317, 1.88, 8.29], [0.708, 3.971, 6.794], [5.776, 10.454, 9.265], [9.301, 5.893, 13.877], [0.189, 0.71, 8.449], [9.818, 6.382, 7.459], [7.494, 8.684, 12.168], [0.458, 9.828, 7.615], [9.933, 0.17, 5.324], [6.174, 1.273, 10.179], [9.016, 1.282, 6.04], [1.967, 3.718, 11.85], [6.062, 6.858, 5.817], [10.525, 0.322, 9.984], [9.345, 1.273, 7.661], [4.539, 5.926, 7.882], [3.506, 7.744, 9.67], [2.402, 7.455, 7.352], [9.474, 7.569, 10.849], [9.585, 5.311, 5.149], [0.838, 10.399, 11.339], [3.672, 5.389, 10.721], [4.741, 8.423, 7.403], [4.761, 8.826, 11.709], [9.13, 8.404, 12.204], [5.104, 2.772, 8.505], [6.25, 8.246, 11.179], [5.697, 9.625, 5.326], [1.774, 3.389, 7.859], [0.979, 5.904, 10.868], [5.662, 4.224, 6.391], [0.123, 5.346, 14.533], [3.788, 7.325, 8.159], [6.528, 9.122, 9.818], [4.821, 4.397, 23.705], [8.321, 9.65, 23.723], [6.571, 1.733, 22.608], [8.321, 0.618, 22.331], [3.146, 7.253, 20.369], [4.794, 1.981, 18.458], [6.572, 8.356, 24.092], [4.822, 3.144, 22.12], [8.325, 8.399, 22.138], [8.34, 7.205, 18.498], [3.138, 5.936, 16.539], [6.569, 5.545, 24.138], [6.568, 0.299, 24.144], [8.29, 4.716, 18.462], [6.54, 1.99, 20.474], [3.258, 6.034, 18.441], [4.816, 8.584, 20.014], [6.628, 5.905, 18.989], [6.587, 7.245, 20.49], [4.821, 0.617, 22.323], [10.03, 5.87, 18.964], [1.226, 3.335, 19.913], [4.82, 9.652, 23.72], [1.32, 0.618, 22.324], [1.321, 4.399, 23.711], [8.33, 3.293, 20.019], [4.823, 8.397, 22.137], [6.537, 0.675, 18.956], [8.319, 4.397, 23.709], [1.273, 7.084, 18.548], [3.071, 0.302, 24.141], [8.197, 1.949, 18.489], [6.528, 9.762, 20.367], [2.993, 4.458, 19.802], [3.072, 6.987, 22.618], [10.067, 3.105, 24.084], [1.424, 1.874, 18.48], [4.812, 9.999, 18.37], [4.782, 3.398, 19.95], [1.365, 8.538, 19.982], [10.074, 8.358, 24.094], [8.328, 8.637, 19.988], [0.793, 4.481, 18.254], [3.116, 9.768, 20.375], [8.322, 5.873, 22.325], [10.07, 1.736, 22.612], [5.048, 4.75, 18.372], [10.072, 6.988, 22.619], [3.073, 5.546, 24.138], [4.993, 7.257, 18.449], [8.086, 9.935, 18.398], [10.069, 7.246, 20.5], [3.092, 2.017, 20.482], [3.072, 3.106, 24.076], [1.316, 3.145, 22.126], [10.072, 0.301, 24.145], [3.071, 1.734, 22.607], [8.32, 3.146, 22.123], [1.56, 9.881, 18.386], [10.071, 5.546, 24.138], [1.322, 5.87, 22.324], [10.026, 0.482, 16.588], [1.321, 8.396, 22.137], [10.098, 0.635, 18.486], [1.321, 9.652, 23.719], [6.572, 6.988, 22.617], [6.57, 3.104, 24.078], [3.091, 0.665, 18.978], [6.569, 4.488, 20.373], [10.019, 4.528, 20.431], [4.822, 5.87, 22.32], [3.071, 8.358, 24.091], [5.469, 4.383, 15.48], [4.187, -0.066, 15.294], [7.932, 5.709, 14.616], [5.067, 5.363, 12.967], [10.052, 1.986, 20.354], [8.893, 3.169, 16.03], [7.572, 8.449, 15.995], [0.789, 8.478, 16.057], [2.588, 6.491, 13.725], [10.095, 9.674, 19.965], [8.611, 2.516, 11.73], [1.906, 3.33, 15.918]]}, "run_times": ["melt and quench of 2 cells with the learned potential PET-MAD, 64 runs (156 atoms): 2,062 to 5,764 s each on 4 vCPUs (AMD EPYC, Intel Xeon).", "r²SCAN relaxation, 125 runs (156 atoms): 145 to 1,074 s each on 16 vCPUs (AMD EPYC, Intel Xeon).", "HSE06 single point, 4 runs (156 atoms): 440 to 993 s each on 16 vCPUs (AMD EPYC, Intel Xeon)."]}